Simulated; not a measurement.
{"formula": "HfRh3B", "space_group": "Pm-3m", "property": "surface energy and work function", "of": {"face": "(1 0 0)", "terminations": ["HfRh, with Rh2B at 2.05 Å beneath it as cut", "Rh2B, with HfRh at 2.05 Å beneath it as cut"]}, "method": {"name": "r²SCAN on a slab", "program": "dft", "known_error": "In our r²SCAN tests, work functions were 0.2 eV too low on average and up to 0.7 (37 faces of 16 crystals), and five elements' mean surface energies within 21% of measurement; compounds' are untested."}, "notes": ["The surface stress is rough: in our test on one face of a metal, it went from 0.8 to 1.9 N/m with the mesh and the thickness.", "The cut breaks 23.8 Hf–Rh (2.90 Å), 23.8 Rh–Rh (2.90 Å) and 6.0 Rh–B (2.05 Å) bonds per nm², for the two new faces together.", "The slab's two sides differ, so its energy and stress are their means, and any pair of numbers is in the order of the terminations.", "The slab is bare and stoichiometric. A learned potential (PET-OMat) chose its cut and starting positions, from which r²SCAN relaxed it, with its middle held. A reconstruction may have been missed, and no other thickness was tried.", "The values leave out spin–orbit coupling."], "caution": "The crystal's structure or ground state is in some doubt; see the notes after the results.", "values": {"mean_surface_energy_J_per_m2": 2.28, "work_function_eV": [4.29, 5.45], "mean_tensile_surface_stress_averaged_over_directions_N_per_m": 2.6, "outer_atoms_move_out_from_slab_middle_A": [{"Hf": -0.22, "Rh": 0.01}, {"Rh": -0.17, "B": 0.21}]}, "structure": {"cell": {"a": 4.096}, "sites": [["Hf", "1a", 0, 0, 0], ["Rh", "3c", 0, 0.5, 0.5], ["B", "1b", 0.5, 0.5, 0.5]], "relaxed_in": "r²SCAN", "starting_structure": "a calculated one from the Materials Project", "slab": {"atoms": 20, "thickness_A": 16.4, "surface_cell": {"a": 4.1, "b": 4.1, "gamma": 90.0}}}, "ground_state": {"method": "r²SCAN", "program": "dft", "energy_above_hull_meV_per_atom": 43, "magnetic_order": "none"}, "notes_on_the_results": {"notes": ["Another cut of this face gives 2.31 J/m².", "The remaining notes are on the crystal's structure and ground state.", "The ground state's bands, in r²SCAN, touch or overlap only slightly, and that functional can close a real gap."]}, "run_times": {"this_property": ["The learned potential PET-OMat, first guess at the structure, which DFT may not use (5 atoms): 7 s on 4 vCPUs (AMD EPYC).", "The learned potential PET-OMat, screening and relaxations of candidate slabs, 3 runs (at most 112 atoms): from 32 s (1 face) to 3.0 min (7 faces) on 16 vCPUs, summing to 4.2 min.", "r²SCAN relaxation in a fixed cell (20 atoms, 81 k-points, cell with vacuum, 5 steps): 43 s on 4 vCPUs (Intel Xeon).", "r²SCAN relaxation in a fixed cell (40 atoms, 45 k-points, cell with vacuum, 5 steps): 5 s on one H100 GPU.", "r²SCAN relaxation in a fixed cell, 4 runs (cell with vacuum): from 28 s (25 atoms, 63 k-points, 5 steps) to 81 s (60 atoms, 28 k-points, 6 steps) on 16 vCPUs (AMD EPYC), summing to 3.7 min.", "r²SCAN single point, 7 runs: from 19 s (5 atoms, 3,136 k-points) to 9.4 min (10 atoms, 1,680 k-points) on 4 vCPUs, summing to 13 min.", "r²SCAN single point, 5 runs (cell with vacuum): from 36 s (30 atoms, 100 k-points) to 1.9 min (60 atoms, 60 k-points) on 16 vCPUs, summing to 6.7 min.", "Together these used 4.8 vCPU-hours and 5 s of an H100.", "These runs were for 6 cuts of its faces together."]}}